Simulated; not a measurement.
{"formula": "Tl3TeF", "space_group": "Pm-3m", "property": "band gap", "method": {"name": "HSE06, without phonons or spin–orbit coupling, but for the values that name the coupling", "program": "dft", "known_error": "In our tests on ten halides of Tl or Pb, HSE06 without spin–orbit coupling missed the measured gap by 0.3 eV on average, either way."}, "notes": ["The change that spin–orbit coupling makes to the gap is from HSE06 made self-consistent with it.", "In our tests on five halides of Tl or Pb, HSE06's gap with the coupling was 0.4 to 1.0 eV narrower than the measured one."], "structure": {"cell": {"a": 5.234}, "sites": [["Tl", "3c", 0, 0.5, 0.5], ["Te", "1a", 0, 0, 0], ["F", "1b", 0.5, 0.5, 0.5]], "relaxed_in": "r²SCAN+rVV10", "starting_structure": "a calculated one from the Alexandria database"}, "values": {"band_gap_eV": 0.38, "gap_type": "indirect", "valence_top_at": "X", "conduction_bottom_at": "M", "least_direct_gap_eV": 1.07, "least_direct_gap_at": "M", "band_gap_with_spin_orbit_eV": 0.18, "least_direct_gap_with_spin_orbit_eV": 0.8}, "ground_state": {"method": "r²SCAN+rVV10", "program": "dft", "energy_above_hull_meV_per_atom": 54, "band_gap_eV": 0.28, "band_gap_with_spin_orbit_eV": 0.09, "magnetic_order": "none"}, "run_times": {"this_property": ["HSE06 single point with band energies (5 atoms, 5×5×5 k-mesh, bands at 5 k-points): 13 s on 16 vCPUs (Intel Xeon).", "HSE06 single point (5 atoms, 32 k-points): 7 s on 16 vCPUs (Intel Xeon).", "HSE06+SOC single point (5 atoms, 32 k-points): 16 s on 16 vCPUs (Intel Xeon).", "Together these used 9.6 vCPU-minutes."]}}